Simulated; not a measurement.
{"material": "amorphous SiO₂/largely crystalline HfO₂ with an oxide layer of 75% Tb and 25% Pr", "family": "dipole layers between amorphous silica and largely crystalline hafnia", "design": {"dopant": "Pr", "codopant": "Tb", "share": 75}, "added_cations_1e14_per_cm2": {"Pr": 1.81, "Tb": 5.44}, "method": "Learned potentials made this structure. NEP89 quenched the two films, and PET-MAD relaxed them, and then, with every mass set to 25 u, melted the middle of the stack at 5000 K, held it at 3200 K for 4.5 ps, cooled it to 1400 K in 9 ps and then to 100 K, and relaxed it. r²SCAN in our DFT code at 500 eV (PAW, Γ point, dipole correction) then relaxed it for up to 12 steps, towards 0.12 eV/Å. Atoms tagged 0 stayed where the potentials put them, and those tagged 2 moved as one body. The undoped stacks' and crystalline oxides' values were calculated beforehand in our DFT code, with the same PAW files. A threshold shift is the vacuum step of a blank, which is the same stack with a layer of HfO₂, less this stack's. The learned potential is poor for open 4f shells, so it melted La in place of Pr, and only the DFT relaxation tells the two apart. There Pr is trivalent, with its 4f electrons held in the core, so their levels are left out of the gap. The learned potential is poor for open 4f shells, so it melted Y in place of Tb, and only the DFT relaxation tells the two apart. There Tb is trivalent, with its 4f electrons held in the core, so their levels are left out of the gap.", "check_against_measurements": "This method missed its check: for six elements, differences between mean shifts were 0.32 V off, where 0.25 was allowed and predicting no change gives 0.44. That supports a large change's direction, and not its size. The other quantities are unchecked. No measured shift was compared for Pr. No measured shift was compared for Tb.", "limits": "There is no silicon channel, gate metal or fixed charge, and the layer was put at the interface by hand. The potentials have no explicit long-range electrostatics. PET-MAD's energies favour large dipoles more than r²SCAN's do, so it probably exaggerates differences between layers. The slab's free faces can set its gap. The melt's height is fixed by an assumed volume for each oxide, which the added thickness mostly repeats.", "note": "This is one small glass. Its step scatters from glass to glass by 0.6 to 1.2 V, depending on the layer, so only the mean of many is a prediction. A state's shares are as our DFT code divides it among the atoms, and another division would give other shares.", "caution": "Some of these results are doubtful; see the notes after them.", "zero_of_the_shifts": "The blank only adds HfO₂ to HfO₂, which should shift nothing, yet its vacuum step lies 0.26 ± 0.05 V from that of the stack with no layer, for an unknown cause. So the zero of these shifts is unsure by about that much, and those from the blank were mostly more negative than the measured ones.", "threshold_shift_of_all_cells_V": {"mean": -0.464, "standard_error": 0.074, "cells": 128, "mean_from_the_stack_with_no_layer": -0.199}, "r2SCAN": {"vacuum_step_hafnia_less_silica_eV": -1.645, "slab_gap_eV": 4.119, "highest_filled_state_shares": {"O": 0.95, "Si": 0.0, "Hf": 0.02, "Pr": 0.01, "Tb": 0.03}, "lowest_empty_state_shares": {"O": 0.4, "Si": 0.0, "Hf": 0.6, "Pr": 0.0, "Tb": 0.0}, "threshold_shift_V": 0.542, "largest_force_left_eV_per_angstrom": 0.105, "dopants": {"Pr": {"effective_coordination_number": 4.92, "oxygen_bond_angstrom": 2.387, "share_of_its_oxygens_on_Si": 0.45, "share_of_its_oxygens_on_Hf": 0.36}, "Tb": {"effective_coordination_number": 5.27, "oxygen_bond_angstrom": 2.288, "share_of_its_oxygens_on_Si": 0.39, "share_of_its_oxygens_on_Hf": 0.52}}, "Si_O_Si_bridges": 42, "oxygens_on_one_Si": 12, "O_O_bonds": 0}, "structure_from_the_learned_potentials": {"cell_angstrom": [10.5, 10.5, 29.0], "elements": "O Si O Si O O Si Si O Si O Si O O O O Si O O O O Si Si O O O Si O O O O O Si O O O O Si O O O O Si O O Si Si Si O O O Si O O Si O O O O O O Si Si O O O O O Si Si Si Si O O O O O Hf O Hf O Hf O O O O Hf O O O Hf O O O Hf Hf O O O O O Hf O O O Hf O O O O O Hf Hf Hf Hf Hf Hf O O Hf O O O O Hf Hf O Hf O O Hf O Hf O O O O Hf Hf Hf O O O O O O O Pr Tb Pr O O O O O Tb Tb O Tb O O Tb Tb O", "tags": "11000111100000111010100001100110101010001001010000001100100111111111110012121112111122121221121111122122122212211212212221221212222211112212121111111111111111111111", "positions_angstrom": [[1.688, 0.76, 13.832], [6.89, 2.185, 11.028], [5.775, 4.204, 5.399], [0.482, 7.724, 6.043], [7.397, 4.171, 7.409], [2.775, 3.614, 9.796], [5.682, 10.143, 10.928], [10.437, 7.469, 15.553], [6.758, 3.475, 12.026], [7.151, 4.893, 5.962], [1.87, 5.605, 8.278], [2.647, 4.184, 8.288], [4.549, 8.046, 6.3], [10.038, 4.964, 7.274], [6.999, 2.617, 9.499], [6.912, 5.3, 10.272], [6.279, 6.649, 9.7], [0.224, 9.252, 5.498], [7.531, 7.683, 9.602], [6.677, 8.81, 7.413], [5.611, 1.244, 11.315], [1.114, 0.074, 5.951], [10.056, 5.0, 5.643], [2.691, 8.866, 8.204], [0.391, 0.531, 7.319], [1.029, 4.694, 11.499], [2.498, 4.075, 11.324], [0.072, 7.45, 7.618], [1.223, 1.496, 5.17], [10.105, 5.932, 9.732], [0.258, 2.023, 11.96], [8.544, 4.627, 5.138], [2.837, 9.088, 9.8], [0.797, 4.043, 5.162], [2.661, 2.883, 12.411], [3.434, 2.932, 5.454], [6.836, 10.143, 9.751], [5.918, 7.465, 6.932], [4.088, 4.281, 7.553], [10.306, 6.548, 5.16], [6.166, 9.405, 12.286], [8.363, 1.619, 7.504], [0.286, 5.98, 8.299], [8.967, 4.984, 11.905], [2.669, 10.062, 6.004], [7.356, 5.016, 11.801], [9.507, 0.617, 8.126], [7.537, 9.067, 8.759], [5.611, 6.534, 8.224], [2.092, 7.518, 5.991], [8.942, 9.605, 8.231], [4.738, 3.371, 6.356], [8.215, 1.453, 11.632], [9.847, 1.134, 9.628], [7.131, 2.637, 7.894], [1.788, 3.089, 7.416], [0.086, 7.087, 12.103], [5.706, 2.26, 7.127], [6.842, 6.506, 5.994], [3.541, 7.561, 12.9], [4.323, 9.645, 10.212], [9.77, 0.989, 11.225], [3.716, 6.838, 11.466], [5.194, 7.116, 10.82], [3.593, 5.235, 11.634], [2.654, 7.559, 10.472], [9.651, 8.28, 16.758], [1.73, 9.93, 10.545], [1.351, 2.196, 13.162], [10.305, 5.739, 11.332], [1.808, 2.898, 5.778], [3.081, 8.616, 6.638], [0.292, 6.044, 18.323], [2.047, 9.011, 23.858], [1.898, 5.293, 20.2], [5.548, 9.009, 23.854], [2.295, 7.845, 20.052], [0.284, 1.054, 19.615], [9.122, 5.299, 20.19], [3.798, 2.612, 23.42], [0.446, 9.149, 19.064], [3.714, 1.594, 19.691], [7.254, 8.026, 18.058], [1.116, 6.326, 15.618], [3.8, 4.081, 22.029], [7.3, 4.08, 22.038], [10.281, 4.526, 15.41], [2.056, 6.568, 23.802], [3.81, 5.494, 17.839], [0.297, 4.084, 22.041], [7.297, 2.607, 23.424], [0.262, 8.668, 14.498], [2.154, 0.196, 20.192], [9.047, 6.567, 23.809], [3.647, 6.368, 19.627], [8.968, 9.307, 18.382], [7.192, 8.656, 15.18], [5.552, 0.617, 20.152], [5.611, 5.76, 20.062], [2.051, 3.76, 23.85], [7.302, 1.355, 21.838], [0.373, 7.205, 19.865], [3.806, 6.61, 21.843], [0.29, 1.358, 21.843], [10.252, 0.614, 17.696], [5.55, 5.199, 22.326], [0.295, 9.33, 22.044], [7.301, 6.608, 21.847], [8.929, 7.918, 19.906], [3.796, 9.329, 22.037], [9.046, 3.759, 23.858], [5.498, 4.244, 17.979], [0.244, 4.159, 19.112], [3.799, 7.861, 23.43], [2.57, 9.291, 18.611], [0.297, 7.863, 23.437], [9.048, 5.2, 22.333], [1.614, 2.584, 19.325], [5.549, 1.316, 23.79], [7.298, 7.86, 23.434], [3.797, 1.355, 21.838], [4.505, 3.303, 19.406], [7.3, 9.327, 22.039], [5.549, 6.565, 23.803], [7.47, 6.973, 16.313], [0.296, 2.612, 23.428], [7.235, 5.486, 17.831], [5.549, 10.443, 22.32], [0.3, 6.61, 21.852], [9.046, 9.011, 23.862], [2.046, 10.447, 22.326], [5.545, 3.758, 23.85], [7.523, 6.472, 19.595], [3.779, 0.408, 18.032], [7.524, 0.249, 17.986], [8.943, 0.109, 20.173], [2.046, 1.32, 23.794], [9.046, 10.447, 22.327], [7.359, 1.447, 19.693], [2.051, 5.2, 22.328], [9.411, 2.584, 19.539], [9.044, 1.317, 23.801], [5.789, 6.25, 15.534], [9.18, 6.386, 15.235], [0.802, 3.295, 14.257], [6.97, 2.802, 18.333], [5.036, 3.464, 16.292], [6.205, 3.77, 14.53], [5.605, 7.791, 13.737], [8.094, 10.354, 13.77], [1.989, 8.846, 16.786], [9.496, 0.858, 15.132], [6.657, 5.835, 12.983], [10.39, 3.643, 17.148], [6.698, 1.17, 15.334], [5.667, 10.204, 16.598], [8.546, 2.011, 16.709], [8.417, 3.768, 15.266], [1.151, 8.878, 12.366], [4.083, 7.979, 18.33], [9.819, 10.067, 11.981], [3.416, 7.146, 16.31], [0.84, 10.48, 15.709], [4.524, 8.789, 15.429]]}, "structure_after_r2SCAN": {"cell_angstrom": [10.5, 10.5, 29.0], "elements": "O Si O Si O O Si Si O Si O Si O O O O Si O O O O Si Si O O O Si O O O O O Si O O O O Si O O O O Si O O Si Si Si O O O Si O O Si O O O O O O Si Si O O O O O Si Si Si Si O O O O O Hf O Hf O Hf O O O O Hf O O O Hf O O O Hf Hf O O O O O Hf O O O Hf O O O O O Hf Hf Hf Hf Hf Hf O O Hf O O O O Hf Hf O Hf O O Hf O Hf O O O O Hf Hf Hf O O O O O O O Pr Tb Pr O O O O O Tb Tb O Tb O O Tb Tb O", "tags": "11000111100000111010100001100110101010001001010000001100100111111111110012121112111122121221121111122122122212211212212221221212222211112212121111111111111111111111", "positions_angstrom": [[1.752, 0.687, 13.718], [6.887, 2.162, 11.015], [5.775, 4.204, 5.399], [0.482, 7.724, 6.043], [7.397, 4.171, 7.409], [2.793, 3.584, 9.773], [5.682, 10.151, 10.902], [10.449, 7.418, 15.463], [6.755, 3.458, 12.0], [7.151, 4.893, 5.962], [1.87, 5.605, 8.278], [2.647, 4.184, 8.288], [4.549, 8.046, 6.3], [10.038, 4.964, 7.274], [7.014, 2.622, 9.497], [6.92, 5.294, 10.247], [6.276, 6.647, 9.7], [0.224, 9.252, 5.498], [7.518, 7.694, 9.617], [6.677, 8.81, 7.413], [5.585, 1.25, 11.271], [1.114, 0.074, 5.951], [10.056, 5.0, 5.643], [2.691, 8.866, 8.204], [0.391, 0.531, 7.319], [1.026, 4.645, 11.452], [2.5, 4.046, 11.29], [0.072, 7.45, 7.618], [1.223, 1.496, 5.17], [10.098, 5.943, 9.726], [0.238, 1.997, 11.952], [8.544, 4.627, 5.138], [2.838, 9.101, 9.79], [0.797, 4.043, 5.162], [2.674, 2.836, 12.346], [3.434, 2.932, 5.454], [6.829, 10.159, 9.724], [5.918, 7.465, 6.932], [4.088, 4.281, 7.553], [10.306, 6.548, 5.16], [6.187, 9.424, 12.252], [8.363, 1.619, 7.504], [0.286, 5.98, 8.299], [8.979, 4.927, 11.863], [2.669, 10.062, 6.004], [7.374, 4.988, 11.765], [9.507, 0.617, 8.126], [7.537, 9.067, 8.759], [5.611, 6.534, 8.224], [2.092, 7.518, 5.991], [8.942, 9.605, 8.231], [4.738, 3.371, 6.356], [8.198, 1.415, 11.628], [9.842, 1.144, 9.62], [7.131, 2.637, 7.894], [1.788, 3.089, 7.416], [0.115, 7.026, 12.113], [5.706, 2.26, 7.127], [6.842, 6.506, 5.994], [3.531, 7.515, 12.902], [4.329, 9.626, 10.206], [9.76, 0.965, 11.209], [3.702, 6.822, 11.456], [5.194, 7.099, 10.834], [3.575, 5.222, 11.6], [2.648, 7.574, 10.478], [9.644, 8.178, 16.686], [1.724, 9.946, 10.512], [1.382, 2.138, 13.104], [10.313, 5.701, 11.315], [1.808, 2.898, 5.778], [3.081, 8.616, 6.638], [0.346, 5.97, 18.191], [2.091, 8.941, 23.739], [1.934, 5.217, 20.083], [5.591, 8.939, 23.735], [2.329, 7.765, 19.947], [0.33, 0.981, 19.508], [9.18, 5.236, 20.07], [3.842, 2.542, 23.301], [0.483, 9.069, 18.953], [3.75, 1.511, 19.572], [7.282, 7.957, 17.995], [1.144, 6.289, 15.49], [3.844, 4.011, 21.91], [7.343, 4.01, 21.919], [10.353, 4.488, 15.328], [2.1, 6.498, 23.683], [3.842, 5.425, 17.729], [0.341, 4.014, 21.922], [7.341, 2.537, 23.305], [0.254, 8.654, 14.449], [2.196, 0.115, 20.081], [9.091, 6.497, 23.69], [3.687, 6.296, 19.511], [9.0, 9.232, 18.296], [7.216, 8.642, 15.13], [5.586, 0.524, 20.032], [5.652, 5.675, 19.951], [2.095, 3.69, 23.731], [7.345, 1.285, 21.719], [0.41, 7.123, 19.749], [3.85, 6.539, 21.724], [0.334, 1.288, 21.724], [10.303, 0.538, 17.6], [5.594, 5.128, 22.207], [0.339, 9.26, 21.925], [7.344, 6.538, 21.728], [8.974, 7.843, 19.816], [3.84, 9.259, 21.918], [9.089, 3.689, 23.739], [5.527, 4.171, 17.87], [0.301, 4.083, 18.996], [3.843, 7.79, 23.311], [2.608, 9.202, 18.499], [0.341, 7.793, 23.318], [9.091, 5.13, 22.214], [1.662, 2.504, 19.208], [5.593, 1.246, 23.671], [7.342, 7.79, 23.315], [3.84, 1.284, 21.719], [4.522, 3.22, 19.281], [7.344, 9.257, 21.92], [5.593, 6.495, 23.684], [7.502, 6.935, 16.241], [0.34, 2.542, 23.309], [7.286, 5.419, 17.72], [5.592, 10.373, 22.202], [0.343, 6.54, 21.733], [9.089, 8.941, 23.743], [2.09, 10.377, 22.208], [5.589, 3.687, 23.731], [7.564, 6.4, 19.486], [3.794, 0.338, 17.901], [7.566, 0.185, 17.862], [8.983, 0.046, 20.061], [2.09, 1.25, 23.675], [9.09, 10.377, 22.208], [7.383, 1.366, 19.572], [2.094, 5.13, 22.209], [9.456, 2.514, 19.395], [9.088, 1.246, 23.682], [5.816, 6.218, 15.47], [9.203, 6.337, 15.134], [0.877, 3.226, 14.223], [7.0, 2.739, 18.245], [5.056, 3.363, 16.214], [6.329, 3.707, 14.475], [5.636, 7.763, 13.662], [8.127, 10.304, 13.725], [2.004, 8.744, 16.692], [9.575, 0.824, 15.054], [6.696, 5.801, 12.956], [10.461, 3.563, 17.04], [6.764, 1.194, 15.169], [5.674, 10.244, 16.46], [8.65, 1.976, 16.652], [8.497, 3.736, 15.191], [1.179, 8.858, 12.335], [4.119, 7.901, 18.229], [9.812, 10.03, 11.934], [3.443, 7.066, 16.185], [0.924, 10.457, 15.632], [4.553, 8.766, 15.34]]}, "notes_on_the_results": {"known_limit": "Where our DFT code holds a lanthanide's 4f shell in the core, it uses pslibrary's PAW files with an added f projector. That projector was set by agreement with VASP, so a repeat in VASP isn't wholly independent. "}, "run_times": ["melt and quench of 2 cells with the learned potential PET-MAD, 64 runs (164 atoms): 2,642 to 5,636 s each on 4 vCPUs (AMD EPYC, Intel Xeon).", "r²SCAN relaxation in our DFT code, 128 runs (164 atoms): 145 to 1,518 s each on 16 vCPUs (AMD EPYC, Intel Xeon).", "HSE06 single point in our DFT code, 4 runs (164 atoms): 459 to 726 s each on 16 vCPUs (AMD EPYC)."]}